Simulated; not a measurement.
{"step": "HCOOH* → HCO* + OH*", "covered_by": "acac*, 3 in the cell, or 1.8 a nm²", "abbreviations": {"acac": "acetylacetonate, C5H7O2"}, "face": "Mo(321)", "about": "Part of a network of reactions for the thermal atomic layer deposition of Mo on itself. The slab was cut from the crystal at rev-vdW-DF2's lattice (a = 3.149 Å), and is 8.2 Å thick, with its lowest 45% of atoms held. It has narrow (110) terraces, between close-packed steps. In rev-vdW-DF2's tests of this slab with Cl, CO and an adatom, a finer k-mesh than the energies' moved an energy of adsorption by up to 0.02 eV (0.9%), a wider cell (where the site was the same) by 0.010 eV (0.5%), and more held layers by 0.007 eV (0.4%), where the percentages are of those energies' mean size.", "method": "Plane-wave PAW DFT in our DFT code. rev-vdW-DF2 made the structures and vibrations, from starts that learned potentials proposed, and r²SCAN+rVV10, optB88-vdW and RPBE are single points on those structures. optB88-vdW is close kin to rev-vdW-DF2, so their agreement shows little. RPBE has no dispersion, so it binds large fragments too weakly, to the slab and to each other. A star marks what is adsorbed. Energies are electronic, with no zero-point energy unless they say so. PET-MAD ran with D3 dispersion. The slab is Mo99, with its lowest 45 atoms held, in a cell of 1.67 nm² by 27.5 Å, with a dipole correction. Its k-mesh is 2×2 shifted for structures and 2×2 shifted for energies, which are extrapolated from a Gaussian smearing of 0.2 eV. Each energy had a search for lower electronic states. rev-vdW-DF2's also tested for a magnet, and the other methods have spin only where it found one. In a bond or a structure the slab's atoms are marked (s) and the layer's (l), and z is from the slab's highest atom under the layer alone. Atoms count as bonded within 1.22 times the sum of their covalent radii plus 0.1 Å, and hollows of different stacking aren't told apart. Wavenumbers are with the slab held still, so by the reduced mass the stretch of a bond to one of its atoms is too low, by up to about half where that atom is much the lighter. The layer is held still too, so the stretch of a heavy atom's bond to one of its light atoms can be several times too low. The layer's copies are spectators, and whatever the equation names is added to them. Every structure has that same count, which stay whole on the slab but are arranged anew, and its energy is taken against the layer alone, as its own search arranged it, which needn't be the lowest way. What is added can squeeze the spectators into the rest of a small cell, which can cost more than on a wide face at this coverage. Only a metal atom that is added, bare or in a complex, may bond to spectators, and not if one of its ligands is their like. Any other bond to one counts as another species, and so as another step. Whether such a layer would form, or last at a process's temperature, isn't tested here. Each reactant and product is at its lowest found, in a cell of its own with the whole layer.", "the_layer_alone_in_rev-vdW-DF2": {"copies_by_their_bonds": {"C to 1 Mo; C to 2 Mo (×2); O to 2 Mo (×2)": 2, "O to 2 Mo (×2)": 1}}, "search": "The learned potential PET-MAD began 18 scans and 40 guesses with the bonds half made, tried tops in 64 further arrangements of the spectators, and refined the lowest. DFT tried 3 of its lowest paths, and a lower one may exist. Moves between sites, of the spectators too, are taken to be faster than the step.", "known_errors": ["Against 15 barriers of small molecules on Ru, Rh, Ir and NiAl, derived from measurements (three are those of functionals that match molecular beams, one of them RPBE), the mean absolute error was 0.41 eV (46% of the mean size) in rev-vdW-DF2, 0.50 (55%) in r²SCAN+rVV10, 0.35 (39%) in optB88-vdW and 0.16 (18%) in RPBE. On average rev-vdW-DF2 put the 7 from the gas 0.56 eV (77%) too low, the 5 splittings on the surface 0.29 eV (31%) too low and the 3 recombinations 0.28 eV (22%) too high. In rev-vdW-DF2, 29 differences between them of over 0.2 eV (0.87 on average) were 58% off, and 86% had the right sign. So rev-vdW-DF2 missed our pass mark (0.2 eV and 25%, with differences under 50% off and 85% right in sign). RPBE met it. Trends between faces are barely tested. No measured case had a halogen, a precursor or a large ligand, or was on Mo or a silicide.", "That check is of clean faces. Among spectators only two values were checked, water's binding among O on Ru and CO's barrier to burning among O on Rh (with 0.44 of a layer, against the measured 0.5), and the mean absolute error was 0.18 eV (20% of the mean size) in rev-vdW-DF2, 0.33 (37%) in r²SCAN+rVV10, 0.18 (21%) in optB88-vdW and 0.27 (30%) in RPBE. These are too few for a pass.", "A lower arrangement may exist. A fragment that is no step's reactant has seldom had such a start.", "Of 161 random states and tops on covered faces, a search twice as long from another seed found one lower by over 0.1 eV for 29 (18%), by 1.12 eV at most, and only a higher one for 25. It found one for 1 of the 2 that had none.", "In 14 random cases with no spin in the narrower cells, VASP's r²SCAN+rVV10 gave the saddles' heights over their two ends within 0.008 eV of this program's on average (1.0% of their mean size), and 0.04 eV at worst."], "outcome": "The top is a saddle that was converged on DFT's forces, with a negative curvature along its mode. DFT relaxations from its two sides gave the structures before and after it. Those could stop at 0.05 eV/Å, so either may be a shelf and no true minimum.", "top_above_the_reactants_eV": {"covered": {"rev-vdW-DF2": 0.27, "r²SCAN+rVV10": 0.31, "optB88-vdW": 0.27, "RPBE": 0.53, "range": "0.26 eV, 75% of their mean size (0.04 eV without RPBE)"}, "clean": {"rev-vdW-DF2": 0.24, "r²SCAN+rVV10": 0.25, "optB88-vdW": 0.22, "RPBE": 0.52}}, "top_above_the_free_molecule_eV": {"covered": {"rev-vdW-DF2": -1.49, "r²SCAN+rVV10": -1.76, "optB88-vdW": -1.51, "RPBE": -0.35, "range": "1.41 eV, 110% of their mean size (0.27 eV without RPBE)", "signs": "agree"}, "clean": {"rev-vdW-DF2": -1.52, "r²SCAN+rVV10": -1.8, "optB88-vdW": -1.54, "RPBE": -0.54}}, "top_above_the_products_eV": {"covered": {"rev-vdW-DF2": 2.09, "r²SCAN+rVV10": 2.29, "optB88-vdW": 2.1, "RPBE": 2.06, "range": "0.23 eV, 11% of their mean size (0.20 eV without RPBE)"}, "clean": {"rev-vdW-DF2": 2.06, "r²SCAN+rVV10": 2.23, "optB88-vdW": 2.06, "RPBE": 2.16}}, "reaction_energy_eV": {"covered": {"rev-vdW-DF2": -1.82, "r²SCAN+rVV10": -1.98, "optB88-vdW": -1.83, "RPBE": -1.53, "range": "0.45 eV, 25% of their mean size (0.16 eV without RPBE)", "signs": "agree"}, "clean": {"rev-vdW-DF2": -1.83, "r²SCAN+rVV10": -1.98, "optB88-vdW": -1.85, "RPBE": -1.63}}, "rise_of_the_top_from_the_clean_face_eV": {"r²SCAN+rVV10": 0.04, "RPBE": 0.19, "signs": "too near zero to tell"}, "rates": {"about": "By transition-state theory, at kT/h over the highest in free energy of the top and the two sides, with no tunnelling, diffusion or count of equivalent paths. Where two fragments meet, a constant is per site, and is to be multiplied by both coverages. The adsorbate's atoms vibrate harmonically on a rigid slab, with imaginary modes and those under 50 cm⁻¹ raised to that, which understates the entropy of what is loosely bound. They leave out the layer's own vibrations and the entropy of its arrangements.", "°C": [200, 300, 400], "forward": {"rev-vdW-DF2_zero_point_change_to_the_top_eV": -0.07, "rev-vdW-DF2_prefactor_over_the_top_at_300_°C_per_s": "3.4e+12", "log10_rate_constant_per_s": {"rev-vdW-DF2": [10.4, 10.9, 11.1], "r²SCAN+rVV10": [9.9, 10.4, 10.8], "optB88-vdW": [10.4, 10.8, 11.1], "RPBE": [7.6, 8.5, 9.2], "range": [2.8, 2.4, 1.9], "range_without_RPBE": [0.5, 0.5, 0.3]}}, "backward": {"rev-vdW-DF2_zero_point_change_to_the_top_eV": 0.01, "rev-vdW-DF2_prefactor_over_the_top_at_300_°C_per_s": "5.1e+12", "log10_rate_constant_per_s": {"rev-vdW-DF2": [-9.7, -5.8, -3.0], "r²SCAN+rVV10": [-11.8, -7.5, -4.5], "optB88-vdW": [-9.8, -5.9, -3.1], "RPBE": [-9.4, -5.5, -2.8], "range": [2.4, 2.0, 1.7], "range_without_RPBE": [2.1, 1.7, 1.5]}}, "from_the_gas": {"about": "Of an ideal gas that is trapped at every collision, and then either leaves or takes this step, on 15 sites a nm². It assumes a free way to where the path begins, which may be a ready hole in the layer, so the real chance may be orders of magnitude lower.", "collisions_per_site_and_s_at_10_Pa": [12000.0, 11000.0, 10000.0], "log10_chance_per_collision_if_the_way_in_is_free": {"rev-vdW-DF2": [0.0, 0.0, 0.0], "r²SCAN+rVV10": [0.0, 0.0, 0.0], "optB88-vdW": [0.0, 0.0, 0.0], "RPBE": [-0.6, -1.2, -1.6], "range": [0.6, 1.2, 1.6], "range_without_RPBE": [0.0, 0.0, 0.0]}}}, "in_rev-vdW-DF2": {"apart": {"HCOOH*": "O to 1 Mo (×2); C to 2 Mo", "HCO*": "C to 3 Mo; O to 2 Mo", "OH*": "O to 2 Mo"}, "along_the_path": {"before": {"eV_against_the_top_on_the_structures_mesh": -0.23, "parting_C2–O4_Å": 1.48, "bonded": "O to 2 Mo; C to 3 Mo; O to 1 Mo"}, "top": {"eV_against_the_top_on_the_structures_mesh": 0.0, "parting_C2–O4_Å": 1.86, "bonded": "O to 2 Mo; C to 3 Mo; O to 1 Mo"}, "after": {"eV_against_the_top_on_the_structures_mesh": -1.47, "parting_C2–O4_Å": 2.97, "bonded": "O to 2 Mo (×2); C to 3 Mo"}}, "at_the_top": {"bonds_to_the_slab_Å": {"O1–Mo(s)": [2.12, 2.26], "C2–Mo(s)": [2.34, 2.37, 2.45], "O4–Mo(s)": [2.12]}, "own_bonds_Å": {"O1–C2": 1.37, "C2–H3": 1.1, "O4–H5": 0.98}, "bader_charge_e": -1.22, "bader_charges_e": {"O1": -1.11, "C2": 0.29, "H3": 0.06, "O4": -1.0, "H5": 0.53}, "work_function_eV": {"the_layer_alone": 3.55, "with_it": 3.55}, "wavenumbers_cm-1": "402i 120 183 230 318 384 407 472 620 747 937 1007 1174 2928 3473", "to_the_nearest_spectators_Å": ["H3–H(l) 2.44", "O1–H(l) 2.51", "H5–O(l) 3.42"], "structure_Å": "O1 0.00 0.00 1.38; C2 1.05 -0.81 1.04; H3 1.75 -0.99 1.88; O4 0.18 -2.44 1.23; H5 0.83 -3.18 1.31; Mo(s) 0.70 1.30 -0.15; Mo(s) -1.72 -0.18 -0.07; Mo(s) 0.26 -1.96 -0.83; Mo(s) 2.48 -0.49 -0.83; H(l) 3.07 0.94 2.58; H(l) -1.21 -0.27 3.57; O(l) 3.66 -5.08 1.51"}}, "notes": ["Some of the clean face's values are from a cell of another width."], "doubts": ["The barrier to getting through the layer from the gas has no estimate here, and may be what limits this step."], "run_times": ["a search for a fragment's layers with the learned potential PET-MAD (225 atoms): 10,186 s on 16 vCPUs (AMD EPYC).", "anneals by molecular dynamics, and relaxations with a learned potential, and not DFT (141 atoms): 88 s on one shared H100.", "relaxations with a learned potential, and not DFT (141 atoms): 3 s on one shared H100.", "rev-vdW-DF2 relaxation of a slab in our DFT code, 4 runs (141 atoms): 270 to 984 s each on 16 vCPUs (AMD EPYC).", "rev-vdW-DF2 single point on a slab in our DFT code, with a search for lower electronic states, 4 runs (141 to 146 atoms): 96 to 854 s each on 16 vCPUs (AMD EPYC, Intel Xeon).", "a search for a fragment's poses with the learned potential PET-MAD (104 atoms): 499 s on 16 vCPUs (Intel Xeon).", "a search for a step's saddles with the learned potential PET-MAD, 2 runs (104 to 146 atoms): 621 to 1,337 s each on 16 vCPUs (AMD EPYC).", "a search for a fragment's poses among spectators with the learned potential PET-MAD (146 atoms): 525 s on 16 vCPUs (AMD EPYC).", "rev-vdW-DF2 search for a saddle and its ends in our DFT code, with the learned potential PET-MAD choosing the steps (146 atoms): 1,998 s on 16 vCPUs (AMD EPYC).", "r²SCAN+rVV10 single point on a slab in our DFT code, with a search for lower electronic states, 2 runs (141 to 146 atoms): 347 to 414 s each on 16 vCPUs (AMD EPYC, Intel Xeon).", "optB88-vdW single point on a slab in our DFT code, with a search for lower electronic states, 2 runs (141 to 146 atoms): 147 to 267 s each on 16 vCPUs (AMD EPYC, Intel Xeon).", "RPBE single point on a slab in our DFT code, with a search for lower electronic states, 2 runs (141 to 146 atoms): 74 to 87 s each on 16 vCPUs (AMD EPYC).", "rev-vdW-DF2 force constants of an adsorbate by finite differences in our DFT code (146 atoms): 2,344 s on 16 vCPUs (Intel Xeon)."]}